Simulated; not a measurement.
{"formula": "Ba2MgAg4Ga3", "space_group": "P-4m2", "property": "relaxed structure and formation energy", "method": {"name": "r²SCAN", "program": "dft", "known_error": "On alloys and other crystals with few anions or none in our tests, it missed measured formation enthalpies by 0.05 eV per atom and volumes by 1.5% on average. Its competing phases and elements may have used any of our builds. Put on one zero, their energies agreed within 0.13 meV per atom in nine of ten, but about one magnetic run in fifty ended in another state."}, "notes": ["A learned potential took the relaxation's first steps, and DFT finished it. No distortion of lower symmetry was looked for, except any that an order of spins or orbitals brings, so the crystal may be unstable against one.", "The hull is built from a list of measured and predicted phases of these elements, in the same method. Most of those were relaxed by a learned potential and then loosely by DFT, which in a few left the potential's cell as it was.", "In our tests the cohesive energies of 22 transition metals missed by 0.4 eV per atom on average, and a compound carries its elements' errors in proportion.", "The states at the Fermi level are averaged over about 0.1 eV.", "A label such as Ag1 counts that element's sites, in the structure's order.", "The formation energy is relative to bcc Ba, hcp Mg, fcc Ag and α-Ga.", "Our list of phases has no other structure of this formula, so none was compared."], "values": {"formation_energy_eV_per_atom": -0.279, "energy_above_hull_meV_per_atom": 76, "cohesive_energy_eV_per_atom": 2.86, "band_gap_eV": 0.0, "states_at_fermi_level_per_eV_per_atom": 0.69, "unenhanced_sommerfeld_coefficient_mJ_per_K2_per_mol_of_atoms": 1.63, "density_g_per_cm3": 6.49, "volume_Å3_per_atom": 24.04, "magnetic_order": "none", "dimensions_of_bonding": 3, "is_polar": false, "nearest_neighbours_Å": {"Ag–Ga": 2.67, "Mg–Ag": 2.77, "Ba–Ag": 3.55}, "neighbours": {"Ba": "8 Ag (4 at 3.55 and 4 at 3.57 Å), 6 Ga (4 at 3.57 and 2 at 3.68 Å) and 2 Mg at 3.68 Å", "Mg": "4 Ag at 2.77 Å, 4 Ga at 3.29 Å and 4 Ba at 3.68 Å [distorted cuboctahedron]", "Ag1 and Ag2": "4 Ga at 2.67 Å, 4 Ag at 3.29 Å and 4 Ba at 3.55 Å [distorted cuboctahedron]", "Ag3": "3 Ga (1 at 2.74 and 2 at 2.77 Å), 2 Mg at 2.77 Å and 4 Ba at 3.57 Å", "Ga1": "4 Ag at 2.77 Å, 4 Mg at 3.29 Å and 4 Ba at 3.68 Å [distorted cuboctahedron]", "Ga2": "5 Ag (4 at 2.67 and 1 at 2.74 Å) and 4 Ba at 3.57 Å"}, "lowest_mixture_of_other_formulas": [{"formula": "BaGa2", "space_group": "P6/mmm", "share_of_atoms": 0.45, "formation_energy_eV_per_atom": -0.577, "structure_is_from": "the Materials Project"}, {"formula": "MgAg3", "space_group": "Cmcm", "share_of_atoms": 0.4, "formation_energy_eV_per_atom": -0.13, "structure_is_by_analogy": true}, {"formula": "BaAg2", "space_group": "P6/mmm", "share_of_atoms": 0.15, "formation_energy_eV_per_atom": -0.291, "structure_is_from": "the Materials Project"}], "energy_above_that_mixture_meV_per_atom": 76}, "structure": {"cell": {"a": 4.659, "c": 11.078}, "sites": [["Ba", "2g", 0, 0.5, 0.2577], ["Mg", "1a", 0, 0, 0], ["Ag", "1c", 0.5, 0.5, 0.5], ["Ag", "1d", 0, 0, 0.5], ["Ag", "2g", 0, 0.5, 0.8653], ["Ga", "1b", 0.5, 0.5, 0], ["Ga", "2g", 0, 0.5, 0.6178]], "relaxed_in": "r²SCAN", "before_relaxation": {"source": "a calculated one from the Alexandria database", "space_group": "P-4m2", "cell": {"a": 4.62, "c": 11.568}, "sites": [["Ba", "2g", 0, 0.5, 0.2598], ["Mg", "1a", 0, 0, 0], ["Ag", "1c", 0.5, 0.5, 0.5], ["Ag", "1d", 0, 0, 0.5], ["Ag", "2g", 0, 0.5, 0.8627], ["Ga", "1b", 0.5, 0.5, 0], ["Ga", "2g", 0, 0.5, 0.6213]]}}, "notes_on_the_results": {"notes": ["The BaAg₂ in the mixture lies 7 meV per atom below a measured form, which is in space group Imma (COD 2009180).", "No lower state came from starting with parallel or opposed spins."]}, "run_times": {"relaxation_and_ground_state": ["The learned potential PET-MAD, first guess at the structure, which DFT may not use (10 atoms): 15 s on 4 vCPUs (AMD EPYC).", "r²SCAN single point, 10 runs: from 13 s (10 atoms, 128 k-points, light settings) to 54 s (20 atoms, 64 k-points, spin-polarised, light settings) on 4 vCPUs (AMD EPYC), summing to 5.0 min.", "r²SCAN single point (20 atoms, 64 k-points, spin-polarised, light settings): 29 s on 16 vCPUs (AMD EPYC).", "r²SCAN relaxation (10 atoms, 192 k-points, 5 steps): 15 s on 16 vCPUs (AMD EPYC).", "r²SCAN single point with band energies (10 atoms, 196 k-points, bands at 93 k-points): 17 s on 16 vCPUs (AMD EPYC).", "Together these used 37 vCPU-minutes."]}}